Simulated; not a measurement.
{"title": "A matched pair for the selective deposition of HfO₂: HfCl₄, with OctPO₃H₂ as the inhibitor, on Cu(111) and on HfO₂", "precursor": "HfCl₄ [hafnium tetrachloride]", "inhibitor": "OctPO₃H₂ [octylphosphonic acid]", "co-reactant": "H₂O [water]", "series": ["Selective deposition: HfCl₄ [hafnium tetrachloride], after each inhibitor, on two surfaces. The first is bare Cu(111), and the second is amorphous HfO₂ with 6.7 OH per nm²"], "method": "Plane-wave PAW DFT, on periodic slabs. Learned potentials quenched any glass and proposed the poses and paths, and r²SCAN+rVV10 refined the lowest, so it gives the structures, bond lengths and charges. The other functionals' energies are single points on those structures, with hybrids only where the slab has a gap. A lower pose or path may exist, and only a few sorts of first reaction were searched. On a layer those were up to three sorts at what is left of the surface, and one attack on the inhibitor.", "known_errors": "Such calculations failed our test of whether they predict a measured selectivity. A kinetic rule, which we fixed beforehand, turned their energies into a call of growth on one surface, on the other, or with no selectivity. It was right for 22 of 50 published cases (44%), where always saying “no selectivity” is right for 25. Of the 25 selective cases it got 6 and had 3 backwards, and it called 9 of the other 25 selective. Where all the functionals agreed it was right for 19 of 38. On 24 further cases it got 11, as does that same guess. This tests the slabs, the energies and that rule together, and says nothing of any one energy's accuracy. The simpler comparisons of rates that are given here weren't tested themselves, and neither they nor the methods' agreement should be read as a forecast of whether or where a film grows. Each surface is one small, ideal patch, which is taken to stay as it is. A rate is that of the most reactive site that was found, however scarce, so a face with few such sites can seem as reactive as one with many. Steps, grain boundaries, dirt, later reactions, the precursor's decomposition in the gas and the growth of nuclei are left out, so a ratio of first steps' rates isn't a film's selectivity. This method's transition states missed our check against measurements: r²SCAN+rVV10 put 18 of 19, mostly of small molecules on silicon and metals, lower against the gas than experiments do, and was off by 0.38 eV on average (76% of their mean size, or 3.7 decades in a rate at 250 °C), and rev-vdW-DF2 by 0.30 eV (59%). A second check judged r²SCAN+rVV10's mean errors by pass marks that we fixed beforehand. Its measurements are mostly of small molecules, and its desorptions mostly of weakly bound ones, near 200 K. The 55 free-energy barriers to desorption from metals were 22% off, mostly too high, which passes, but is no better than guessing one value for all (rev-vdW-DF2 was 30% off, mostly too low, and misses). Without Au and Ag r²SCAN+rVV10's error is 32%, which would miss. The 31 on bare oxides and graphite were 18% off, which passes (rev-vdW-DF2 was 29% off, and misses). The 20 prefactors of desorption were 1.5 decades off, mostly too high, which only just passes, but is no better than guessing one value for all. The 16 free-energy barriers to a first reaction on metals were 26% off, mostly too low, which misses (rev-vdW-DF2 was 26% off, mostly too low, and misses). The 14 free-energy barriers to a layer's decomposition on metals were 51% off, mostly too high, which misses, and is no better than guessing one value for all (rev-vdW-DF2 was 50% off, and misses). The worst was four times too high, in a perfect layer that left its fragments no free site, and 3 more layers gave no value. The 10 chances that a precursor reacts at a collision were 4.2 decades off, too high in 8, which misses, and is no better than guessing one value for all (rev-vdW-DF2 was 4.0 decades off, too high in 8, and misses). About half of those references are our estimates from the dose that saturates a face, whereas the calculation is for its best site. The 12 chances that H₂ or CH₄ reacts at a collision with a metal were 1.6 decades off, too high in 12, which passes (rev-vdW-DF2 was 1.0 decades off, too high in 10, and passes). The 43 full layers' densities were 27% off, which misses. On metals the outcome was right for 42 of 43 molecules that react on heating, and 18 of 27 that leave whole, which misses. Another 5 of its slowest cases hadn't ended. No rate was checked for a precursor of Mo, Ru or Hf, on a native oxide, or for any precursor on a layer.", "definitions": "Energies are electronic ones, in eV, with no zero-point term. A binding energy, a top and a reaction energy count from the surface and the molecule apart, and are negative where they lie lower. A reaction's top is its highest saddle, or what stands in for one, and its products may lie higher still. Its barrier is that top above the whole molecule's bound state, as it's given. No barrier was searched between that state and the gas or a path's start, so the desorption barrier is taken as the binding's size. A reaction's values are those of the site where its path was followed, and its product may lie lower at another. A table of the fastest reaction's rates takes each method's own fastest at each temperature. But on a layer each reaction's way in from the gas was followed too, and gives the top where it's the harder step. A layer's loss counts from the intact layer, with any co-reactant apart. It's that of one of the better-held molecules, so a weaker one may go sooner, and the last ones later. A method that has no value for it is given r²SCAN+rVV10's in the fates. Those and the uptakes are a freshly dosed layer's, before any co-reactant. A star marks what is bound to the surface, and ·H a molecule or ligand that has taken up a hydrogen.", "rates": {"about": "Rates are by transition-state theory, from each named method's energies on r²SCAN+rVV10's structures, with a value for each temperature. The spread is the range of the methods' logarithms. rev-vdW-DF2 and optB88-vdW are close kin, so their agreement shows little. Gases are ideal, with their translation, rigid rotation, symmetry number and spin. Calculated vibrations are r²SCAN+rVV10's harmonic ones, of the whole molecule and of the surface's light atoms that it engages. A small imaginary one counts as real, and any under 50 cm⁻¹ is raised to that. Vibrations from the clean face are r²SCAN+rVV10's harmonic ones for the same sort of state without the inhibitor, so they leave out any entropy that crowding takes. Estimated vibrations come from a rule of ours, which turns a gas's rigid motions into soft vibrations and is fitted to calculated ones, so their prefactors are only typical ones. On 919 calculated states, most of them outside that fit, it misses the free energy's thermal part by 12% on average (about 13-fold in a rate at 280 °C), and by far more with bulky ligands, so it's shifted to match a like calculated state where there is one. Every site is taken to cover 0.2 nm², to match the calculated one, to ignore its neighbours and to trap each molecule that strikes it while it's empty. Desorption follows from that by detailed balance. “At once” marks a constant over kT/h, about 10¹³ s⁻¹, where this theory fails and no spread is given. A reaction's rate is how fast an unreacted site is converted for good, if that were its only reaction. A product can fall back until its by-product leaves, or until a further step uses it up, which is assumed to take a second. Only the time that a site spends unreacted is counted, so a rate can exceed that step's. A layer's group that leaves as a molecule counts as lost only once it's in the gas. An H atom that splits off an arriving molecule on a metal is assumed not to return. The rate includes the wait for a molecule, so it can't exceed the collisions, and methods that all reach that limit may still differ on the barrier. Tunnelling, other conformers and a weakly bound molecule's free gliding are left out, so the spread isn't the whole error. These are single steps on an ideal face, and not rates of growth.", "celsius": [150, 250, 350], "pressures_Pa": {"precursor": 10, "inhibitor": 100, "co-reactant": 100}}, "surfaces": {"Cu(111)": {"is": "bare Cu(111)", "work_function_eV": {"r²SCAN+rVV10": 4.93}}, "HfO₂": {"is": "amorphous HfO₂ with 6.7 OH per nm²", "note": "This is one patch of 1.2 nm² of one glass, whose sites differ from each other and from other patches'.", "slab's_band_edges_from_the_vacuum_eV": {"r²SCAN+rVV10": {"highest_filled": -5.69, "lowest_empty": -1.4}, "HSE06-D3(BJ)": {"highest_filled": -6.39, "lowest_empty": -1.07}}}}, "precursor_on_the_clean_surfaces": {"Cu(111)": {"cell": "0.88 nm², 64 atoms before the gas, 4×4 k-points and 510 eV", "whole_molecule": {"held_by": "4 bonds between its Hf and the face's Cu and 3 bonds between its Cl and the face's Cu", "shortest_distances_Å": {"its Hf to the face's Cu": 2.51, "its Cl to the face's Cu": 2.43}, "its_most_stretched_bond": "Hf–Cl, by 8%", "bader_charge_of_the_bound_molecule_e": -0.3, "binding_energy_eV": {"r²SCAN+rVV10": -1.24, "rev-vdW-DF2": -0.72, "optB88-vdW": -0.78, "spread": "0.52 eV (42%)"}, "vibrations": "calculated", "desorption": {"log10_prefactor_per_second_at_250_C": 16.5, "log10_rate_constant_per_second": {"r²SCAN+rVV10": [3.0, 5.6, 7.4], "rev-vdW-DF2": [9.2, 10.6, 11.6], "optB88-vdW": [8.5, 10.1, 11.1], "spread": [6.2, 5.0, 4.2]}}}, "fastest_reaction_by_r²SCAN+rVV10_at_250_C": {"equation": "HfCl₄ → HfCl₃* + Cl*", "doubts": ["Some of these results are doubtful; see the notes after them."], "sort": "scission of its Hf–Cl bond", "lengths_at_its_top_Å": {"Hf–Cl, parting": 2.95}, "bader_charge_of_the_gas's_atoms_at_its_end_e": -0.21, "reaction_energy_eV": {"r²SCAN+rVV10": -1.19, "rev-vdW-DF2": -0.71, "optB88-vdW": -0.77, "spread": "0.48 eV (40%)"}, "vibrations": "calculated", "log10_prefactor_per_second_at_250_C": 12.8, "notes_on_the_results": {"doubts": ["By r²SCAN+rVV10 at 250 °C its product mostly falls back, so its rate rests on the assumed further step, and would be higher if that is quicker, as when its parts move apart on the metal or one of them desorbs."]}}}, "HfO₂": {"cell": "1.19 nm², 105 atoms before the gas, 1×1 k-points and 540 eV", "whole_molecule": {"held_by": "2 bonds between its Hf and the face's O, 1 bond between its Cl and the face's Hf and 2 hydrogen bonds between its Cl and the face's H", "shortest_distances_Å": {"its Hf to the face's O": 2.13, "its Cl to the face's Hf": 2.75, "its Cl to the face's H": 2.24}, "its_most_stretched_bond": "Hf–Cl, by 9%", "bader_charge_of_the_bound_molecule_e": -0.12, "binding_energy_eV": {"r²SCAN+rVV10": -2.85, "rev-vdW-DF2": -2.36, "optB88-vdW": -2.59, "HSE06-D3(BJ)": -3.03, "ωB97M-V": -3.01, "spread": "0.67 eV (24%)"}, "vibrations": "calculated", "desorption": {"log10_prefactor_per_second_at_250_C": 17.6, "log10_rate_constant_per_second": {"r²SCAN+rVV10": [-15.0, -8.7, -4.5], "rev-vdW-DF2": [-9.2, -4.1, -0.6], "optB88-vdW": [-11.9, -6.3, -2.5], "HSE06-D3(BJ)": [-17.2, -10.5, -6.0], "ωB97M-V": [-16.9, -10.3, -5.9], "spread": [8.0, 6.4, 5.4]}}}, "fastest_reaction_by_r²SCAN+rVV10_at_250_C": {"equation": "O–H* + HfCl₄ → O–HfCl₃* + HCl", "sort": "exchange of its Cl with the face's O–H", "lengths_at_its_top_Å": {"O–H, parting": 1.39, "H–Cl, forming": 1.43, "Hf–O, forming": 1.88}, "reaction_energy_with_the_by_product_in_the_gas_eV": {"r²SCAN+rVV10": -1.53, "rev-vdW-DF2": -1.23, "optB88-vdW": -1.38, "HSE06-D3(BJ)": -1.68, "ωB97M-V": -1.65, "spread": "0.45 eV (29%)"}, "desorption_barrier_of_the_by_product_eV": {"r²SCAN+rVV10": 0.39, "rev-vdW-DF2": 0.37, "optB88-vdW": 0.41, "HSE06-D3(BJ)": 0.42, "ωB97M-V": 0.34, "spread": "0.08 eV (21%)"}, "vibrations": "calculated", "log10_prefactor_per_second_at_250_C": 12.5}, "other_reactions": [{"equation": "HfCl₄ → HfCl₃* + Cl*", "r²SCAN+rVV10": {"reaction_energy_eV": -2.65}, "notes_on_the_results": {"doubts": ["At 250 °C its product mostly falls back."]}}]}}, "inhibitor_on_the_clean_surfaces": {"Cu(111)": {"cell": "1.48 nm², 108 atoms before the gas, 3×3 k-points and 540 eV", "doubts": ["Some of these results are doubtful; see the notes after them."], "whole_molecule": {"held_by": "1 bond between its O and the face's Cu", "shortest_distances_Å": {"its O to the face's Cu": 2.02}, "bader_charge_of_the_bound_molecule_e": -0.09, "binding_energy_eV": {"r²SCAN+rVV10": -1.86, "rev-vdW-DF2": -1.43, "optB88-vdW": -1.69, "spread": "0.43 eV (23%)"}, "vibrations": "calculated", "desorption": {"log10_prefactor_per_second_at_250_C": 20.1, "log10_rate_constant_per_second": {"r²SCAN+rVV10": [-1.8, 2.4, 5.3], "rev-vdW-DF2": [3.3, 6.6, 8.7], "optB88-vdW": [0.3, 4.1, 6.7], "spread": [5.1, 4.2, 3.4]}}}, "fastest_reaction_by_r²SCAN+rVV10_at_250_C": {"equation": "OctPO₃H₂ → C₈H₁₈O₃P* + H*, by O–H scission", "doubts": ["Some of these results are doubtful; see the notes after them."], "sort": "scission of its O–H bond", "lengths_at_its_top_Å": {"O–H, parting": 1.39}, "bader_charge_of_the_gas's_atoms_at_its_end_e": -1.04, "reaction_energy_eV": {"r²SCAN+rVV10": -2.29, "rev-vdW-DF2": -1.55, "optB88-vdW": -1.79, "spread": "0.74 eV (32%)"}, "vibrations": "calculated", "log10_prefactor_per_second_at_250_C": 13.4, "notes_on_the_results": {"doubts": ["By r²SCAN+rVV10 at 250 °C its H could return within a second, so its rate holds only if that H is carried off.", "On its path the molecule comes near its periodic image, so the values include that contact.", "Its reaction energy is that of a lower form of the product, to which no way was calculated."]}}, "other_reactions": [{"equation": "OctPO₃H₂ → C₈H₁₈O₃P* + H*, by C–H scission", "doubts": ["Some of these results are doubtful; see the notes after them."], "r²SCAN+rVV10": {"reaction_energy_eV": -1.01}, "notes_on_the_results": {"doubts": ["On its path the molecule comes near its periodic image, so the values include that contact."]}}], "notes_on_the_results": {"doubts": ["The bound molecule comes within 2.1 Å of its periodic image, so its energy includes that contact."]}}, "HfO₂": {"whole_molecule": {"held_by": "1 bond between its O and the face's Hf and 2 hydrogen bonds between its H and the face's O", "shortest_distances_Å": {"its O to the face's Hf": 2.15, "its H to the face's O": 1.46}, "its_most_stretched_bond": "O–H, by 9%", "bader_charge_of_the_bound_molecule_e": -0.06, "binding_energy_eV": {"r²SCAN+rVV10": -2.39, "rev-vdW-DF2": -2.06, "optB88-vdW": -2.37, "HSE06-D3(BJ)": -2.52, "ωB97M-V": -2.33, "spread": "0.46 eV (19%)"}, "vibrations": "calculated", "desorption": {"log10_prefactor_per_second_at_250_C": 22.2, "log10_rate_constant_per_second": {"r²SCAN+rVV10": [-5.9, -0.5, 3.1], "rev-vdW-DF2": [-2.0, 2.7, 5.8], "optB88-vdW": [-5.7, -0.3, 3.3], "HSE06-D3(BJ)": [-7.5, -1.8, 2.1], "ωB97M-V": [-5.2, 0.1, 3.6], "spread": [5.5, 4.5, 3.7]}}}, "fastest_reaction_by_r²SCAN+rVV10_at_250_C": {"equation": "OH* + OctPO₃H₂ → C₈H₁₈O₃P* + H₂O, with further changes of bonds", "doubts": ["Some of these results are doubtful; see the notes after them."], "sort": "condensation of its O–H with the face's O–H group", "reaction_energy_with_the_by_product_in_the_gas_eV": {"r²SCAN+rVV10": -2.58, "rev-vdW-DF2": -2.25, "optB88-vdW": -2.57, "HSE06-D3(BJ)": -2.73, "ωB97M-V": -2.67, "spread": "0.48 eV (19%)"}, "desorption_barrier_of_the_by_product_eV": "The products lie under 0.1 eV higher apart than where the path ended, which may be a strained state.", "vibrations": "calculated and estimated", "notes_on_the_results": {"doubts": ["Its energy rises all the way to its products, with no transition state.", "Another proposed path, which might be lower, came to nothing in DFT.", "Bonds other than its own changed too, and the energies include that."]}}, "other_reactions": [{"equation": "OctPO₃H₂ → PC₈H₁₈O₃* + H*", "no_result": "DFT followed it, but its top, its product or its rate was unsound, so its values are left out. As calculated it wasn't clearly faster than those that are given, though it might be."}, {"equation": "OctPO₃H₂ → C₈H₁₈O₃P* + H*, by O–H scission", "doubts": ["Some of these results are doubtful; see the notes after them."], "r²SCAN+rVV10": {"reaction_energy_eV": -2.91}, "notes_on_the_results": {"doubts": ["At 250 °C its product mostly falls back.", "Another proposed path, which might be lower, came to nothing in DFT.", "A path with a saddle 0.11 eV lower was passed over, for its poorer product or its other stages."]}}]}}, "inhibitor_layers": {"Cu(111)": {"form": "a layer of PC₈H₁₈O₃ from OctPO₃H₂, held by O–Cu bonds (OctPO₃H₂ → PC₈H₁₈O₃* + ½ H₂)", "molecules_in_the_cell": 8, "molecules_per_nm2": 5.4, "height_Å": 13.2, "bonds_to_the_face": {"O–Cu": {"for_each_molecule": 2.2, "mean_Å": 2.08}}, "share_of_the_face_hidden_from_above": 1.0, "widest_opening_from_above_Å": 0.0, "widest_opening_with_one_missing_Å": 0.4, "loss_by_heat": {"equation": "2 PC₈H₁₈O₃* → PC₈H₁₈O₂* + PC₈H₁₇O₃* + HO*", "doubts": ["An acid's layer on a metal may also decompose by C–H scission, which wasn't searched, and so may go far sooner than this.", "Some of these results are doubtful; see the notes after them."], "reaction_energy_eV": {"r²SCAN+rVV10": 2.03, "rev-vdW-DF2": 2.17, "optB88-vdW": 2.22, "spread": "0.19 eV (9%)"}, "vibrations": "calculated and estimated", "log10_rate_of_crossing_its_top_per_molecule_per_second": {"r²SCAN+rVV10": [-17.4, -11.5, -7.5], "rev-vdW-DF2": [-17.2, -11.3, -7.4], "optB88-vdW": [-18.2, -12.2, -8.1], "spread": [1.0, 0.9, 0.7]}, "notes_on_the_results": {"doubts": ["By r²SCAN+rVV10 at 250 °C its product mostly falls back, so its rate of crossing is an upper limit on its decomposing by this path.", "In 2 PC₈H₁₈O₃* → PC₈H₁₈O₂* + PC₈H₁₇O₃* + HO* nothing was followed to the gas. Its products lie where the path ended, which may be far above their lowest places. So the molecule may decompose nearly as fast as it crosses that top.", "A path with a saddle 1.36 eV lower was passed over, for its poorer product or its other stages.", "At the top of C₈H₁₈O₃P* → C₈H₁₇* + HO₃P* one of the face's Cu atoms is pulled 2.3 Å out of it. The top's energy includes that, so it isn't the reaction's on a flat face."]}}, "loss_by_H₂O": {"equation": "C₈H₁₈O₃P* + H₂O → OctPO₃H₂ + OH* (one of its paths)", "doubts": ["Some of these results are doubtful; see the notes after them."], "note": "In r²SCAN+rVV10 its top is crossed far faster than this, and the rate is set by the escape of what leaves.", "reaction_energy_with_the_by_product_adsorbed_eV": {"r²SCAN+rVV10": 0.4, "rev-vdW-DF2": 0.54, "optB88-vdW": 0.52, "spread": "0.14 eV (35%)"}, "vibrations": "estimated", "notes_on_the_results": {"doubts": ["A stretch of its way has no located saddle, and a higher one may lie there.", "Its top has no imaginary vibration among the atoms that were moved, so it's very flat, or needs more of the face to move.", "This is of H₂O's binding. The face has rearranged under the bound molecule, in that 5 of its Cu–O bonds parted. The binding includes that, and no barrier to it was searched for.", "The layer is crowded, in that its weakest molecule gains 0.4 eV less than a lone one in r²SCAN+rVV10. Any one molecule's loss can relieve that, so a fast loss may only thin the layer."]}}}, "HfO₂": {"form": "a layer of PC₈H₁₇O₃ and H from OctPO₃H₂, held by O–Hf bonds, in place of some of the face's OH (OctPO₃H₂ + OH* → PC₈H₁₇O₃* + H* + H₂O)", "doubts": ["Some of these results are doubtful; see the notes after them."], "height_Å": 10.9, "bonds_to_the_face": {"O–Hf": {"for_each_molecule": 2.2, "mean_Å": 2.2}}, "hydrogen_bonds": {"the face's O–H to its O": {"for_each_molecule": 0.2, "mean_Å": 1.49}, "its O–H to the face's O": {"for_each_molecule": 0.3, "mean_Å": 1.55}}, "share_of_the_face_hidden_from_above": 1.0, "widest_opening_from_above_Å": 0.0, "widest_opening_with_one_missing_Å": 0.2, "face's_protons_left_in_the_cell": {"O–H": 3}, "loss_by_heat": {"equation": "OctPO₃H₂* → OctPO₃H₂", "doubts": ["Some of these results are doubtful; see the notes after them."], "reaction_energy_with_the_by_product_in_the_gas_eV": {"r²SCAN+rVV10": 2.77, "rev-vdW-DF2": 2.44, "optB88-vdW": 3.1, "HSE06-D3(BJ)": 2.74, "ωB97M-V": 3.07, "spread": "0.66 eV (24%)"}, "vibrations": "calculated", "log10_rate_per_molecule_per_second": {"r²SCAN+rVV10": [-9.2, -3.2, 0.0], "rev-vdW-DF2": [-5.4, 1.2], "optB88-vdW": [-13.2, -6.3, -1.7], "HSE06-D3(BJ)": [-8.9, -2.9, 0.4], "ωB97M-V": [-12.9, -6.1, -1.5]}, "notes_on_the_results": {"doubts": ["Its saddle is very loose, or another motion's.", "The layer is crowded, in that its weakest molecule gains 1.1 eV less than a lone one in r²SCAN+rVV10. Any one molecule's loss can relieve that, so a fast loss may only thin the layer."]}}, "loss_by_H₂O": {"equation": "C₈H₁₈O₃P* + H₂O → OctPO₃H₂ + OH*", "doubts": ["Where a top has no imaginary vibration, its softest one is taken as the reaction's.", "Some of these results are doubtful; see the notes after them."], "vibrations": "calculated", "notes_on_the_results": {"doubts": ["A stretch of its way has no located saddle, and a higher one may lie there.", "Its top has no imaginary vibration among the atoms that were moved, so it's very flat, or needs more of the face to move.", "The layer is crowded, in that its weakest molecule gains 1.1 eV less than a lone one in r²SCAN+rVV10. Any one molecule's loss can relieve that, so a fast loss may only thin the layer."]}}, "notes_on_the_results": {"doubts": ["A lone molecule's first product reacted further as DFT relaxed it, and the layer is of what it became. In a crowded layer that might not happen.", "Its first molecule's energy is -2.10 eV in r²SCAN+rVV10, where the separate calculation of its reactions on the clean face gave -2.58, at another site or in another pose or cell."]}}}, "precursor_on_a_full_layer": {"Cu(111)": {"cell": "1.48 nm², with 348 atoms in the slab and its layer, 2×2 k-points and a cutoff of 540 eV", "whole_molecule": {"held_by": "no bond or hydrogen bond, going by distances", "shortest_distances_Å": {"its Hf to an inhibitor's H": 2.82}, "height_of_its_Hf_above_the_undisturbed_layer's_highest_heavy_atom_Å": 3.2, "bader_charge_of_the_bound_molecule_e": 0.0, "binding_energy_eV": {"r²SCAN+rVV10": -0.34, "rev-vdW-DF2": -0.28, "optB88-vdW": -0.44, "spread": "0.16 eV (47%)"}, "vibrations": "estimated", "desorption": {"log10_rate_constant_per_second": {"r²SCAN+rVV10": ["at once", "at once", "at once"], "rev-vdW-DF2": ["at once", "at once", "at once"], "optB88-vdW": [12.5, "at once", "at once"]}}}}, "HfO₂": {"note": "These take the layer as given, though r²SCAN+rVV10 doesn't show it to stay at 350 °C.", "cell": "1.19 nm², with 273 atoms in the slab and its layer, 1×1 k-points and a cutoff of 540 eV", "whole_molecule": {"held_by": "no bond or hydrogen bond, going by distances", "shortest_distances_Å": {"its Hf to an inhibitor's H": 3.01}, "height_of_its_Hf_above_the_undisturbed_layer's_highest_heavy_atom_Å": 1.6, "bader_charge_of_the_bound_molecule_e": 0.01, "binding_energy_eV": {"r²SCAN+rVV10": -0.37, "rev-vdW-DF2": -0.32, "optB88-vdW": -0.49, "HSE06-D3(BJ)": -0.42, "ωB97M-V": -0.41, "spread": "0.17 eV (46%)"}, "vibrations": "estimated", "desorption": {"log10_rate_constant_per_second": {"r²SCAN+rVV10": ["at once", "at once", "at once"], "rev-vdW-DF2": ["at once", "at once", "at once"], "optB88-vdW": [11.9, 12.8, "at once"], "HSE06-D3(BJ)": [12.8, "at once", "at once"], "ωB97M-V": ["at once", "at once", "at once"]}}}, "fastest_reaction_by_r²SCAN+rVV10_at_250_C": {"equation": "[C₈H₁₇O₃P]* + HfCl₄ → Cl* + [C₈H₁₇O₃P]HfCl₃*, where the inhibitor's group is in square brackets", "doubts": ["Some of these results are doubtful; see the notes after them."], "sort": "an attack at the O that anchors the inhibitor, with a ligand going to the face's Hf", "lengths_at_its_top_Å": {"Hf–Cl, parting": 2.47, "Hf–O, forming": 3.16, "Cl–Hf, forming": 3.22}, "reaction_energy_eV": {"r²SCAN+rVV10": 0.51, "rev-vdW-DF2": 1.01, "optB88-vdW": 0.7, "HSE06-D3(BJ)": 0.48, "ωB97M-V": 0.1, "spread": "0.91 eV (178%)"}, "vibrations": "estimated", "log10_prefactor_per_second_at_250_C": 11.4, "notes_on_the_results": {"doubts": ["By r²SCAN+rVV10 at 250 °C its product mostly falls back, so its rate rests on the assumed further step, and would be higher if that is quicker.", "The search met a form of the layer that lies 0.37 eV below the one that it was given, and its energies count from that.", "Other bonds changed too, or an inhibitor was pushed up, and the energies include that."]}}, "notes_on_the_results": {"doubts": ["The search met a form of the layer that lies 0.37 eV below the one that it was given, and its energies count from that."]}}}, "precursor_on_a_layer_with_one_molecule_missing": {"Cu(111)": {"cell": "1.48 nm², with 318 atoms in the slab and its layer, 2×2 k-points and a cutoff of 540 eV", "whole_molecule": {"held_by": "no bond or hydrogen bond, going by distances", "shortest_distances_Å": {"its Hf to an inhibitor's H": 2.84}, "height_of_its_Hf_above_the_undisturbed_layer's_highest_heavy_atom_Å": 2.6, "bader_charge_of_the_bound_molecule_e": 0.0, "binding_energy_eV": {"r²SCAN+rVV10": -0.35, "rev-vdW-DF2": -0.3, "optB88-vdW": -0.46, "spread": "0.16 eV (46%)"}, "vibrations": "estimated", "desorption": {"log10_rate_constant_per_second": {"r²SCAN+rVV10": ["at once", "at once", "at once"], "rev-vdW-DF2": ["at once", "at once", "at once"], "optB88-vdW": [12.3, "at once", "at once"]}}}, "notes_on_the_results": {"doubts": ["The search met a form of the layer that lies 0.40 eV below the one that it was given, and its energies count from that."]}}}, "run_times": {"about": "Measured hours of all the calculations that this pair draws on, most of which other records share. A card is a GPU.", "programs": ["dft", "dft", "PET-MAD-S 1.6.0", "dft-python", "simple-dftd3 1.7"], "r²SCAN+rVV10": {"core_hours": 5190.44}, "rev-vdW-DF2": {"core_hours": 534.73}, "optB88-vdW": {"core_hours": 511.66}, "HSE06-D3(BJ)": {"core_hours": 529.02, "card_hours": 0.06}, "ωB97M-V": {"core_hours": 1644.14, "card_hours": 0.17}, "searches, and other runs": {"core_hours": 2518.93, "card_hours": 0.38}}}